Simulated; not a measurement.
{"formula": "Tl2LaAcSe4", "space_group": "P2/m", "property": "orbital make-up of the electronic states", "method": {"name": "r²SCAN+rVV10, with Löwdin's projections of the states", "program": "our DFT code", "known_error": "In our tests on 61 crystals, our DFT code and VASP agreed within 0.05 eV on a centre and 1 point on a share nine times in ten, but another choice of orbitals often changes a share by 10 to 60% of itself, and typically moves a centre by 0.1 eV, or by 0.3 for an early metal's d and 0.7 for a metal's p."}, "notes": ["Our DFT code projects the states on free atoms' orbitals, made orthogonal by Löwdin's method, and our own script averages over energy, so counts and shares are approximate.", "A shell's centre is the mean energy of the middle 80% of its filled states, over all its element's atoms, and its marks are the means around their 10% and 90% points. Its count includes its share of the bonds, so a formally empty shell has one too.", "Energies are from the valence-band top, and states are counted down to −12 eV, or −17 for Tl 6s, Tl 6p, La 5d, Ac 6d and Se 4p. A shell may have gaps between its marks, so its centre is a mean and needn't be a level. Weight in a distant band can pull a mark far out, and the centre too.", "The shares of the highest filled and the lowest empty state are means over any states that are degenerate with them. Those within 0.3 eV can differ, since a flatter band nearby can outweigh that state.", "The rest of the states lies in shells that aren't named, such as most elements' outer s, or in no orbital, as between the atoms. Most metals' empty p shells aren't projected on, so their neighbours' counts and shares take in part of that weight.", "The d shells of La and Ac are wide enough to take in part of the neighbours' states, so their weight in the filled states can be too high.", "The f shell of La is empty in the free atom, so its count is mixed in from other states, and its weight in the filled states depends much on the projection.", "The f shell of Ac is empty in the free atom, so its count is mixed in from other states, and its weight in the filled states depends much on the projection.", "r²SCAN puts the empty f levels of La too low, so their share of the lowest empty states can be too high.", "These states are calculated without spin–orbit coupling, which would split Se 4p and Tl 6p.", "The remaining notes are on the crystal's structure and ground state.", "The gap in r²SCAN+rVV10 is typically 20 to 30% too narrow, by our tests."], "structure": {"cell": {"a": 7.734, "b": 4.464, "c": 8.015, "beta": 108.75}, "sites": [["Tl", "1a", 0, 0, 0], ["Tl", "1e", 0.5, 0.5, 0], ["La", "1f", 0, 0.5, 0.5], ["Ac", "1g", 0.5, 0, 0.5], ["Se", "2m", 0.232, 0, 0.7164], ["Se", "2n", 0.2529, 0.5, 0.28]], "relaxed_in": "r²SCAN+rVV10", "starting_structure": "a calculated one from the Alexandria database"}, "values": {"filled_shells": {"Tl 6s": {"electrons_per_atom": 1.9, "centre_eV": -4.43, "lower_mark_eV": -5.5, "upper_mark_eV": -0.9}, "Tl 6p": {"electrons_per_atom": 0.9, "centre_eV": null, "lower_mark_eV": null, "upper_mark_eV": -1.6}, "La 5d": {"electrons_per_atom": 1.7, "centre_eV": null, "lower_mark_eV": null, "upper_mark_eV": -1.2}, "La 4f": {"electrons_per_atom": 0.2, "centre_eV": -1.47, "lower_mark_eV": -3.4, "upper_mark_eV": -0.7}, "Ac 6d": {"electrons_per_atom": 1.8, "centre_eV": null, "lower_mark_eV": null, "upper_mark_eV": -1.3}, "Ac 5f": {"electrons_per_atom": 0.5, "centre_eV": -2.74, "lower_mark_eV": -10.3, "upper_mark_eV": -0.9}, "Se 4p": {"electrons_per_atom": 4.6, "centre_eV": -2.0, "lower_mark_eV": -3.6, "upper_mark_eV": -1.0}}, "shares_within_0.3_eV_of_the_valence_band_top_percent": {"Se 4p": 66, "Tl 6s": 20, "Ac 5f": 4, "La 4f": 4, "Tl 6p": 1, "Ac 6d": 1, "La 5d": 1, "the rest": 3}, "shares_within_0.3_eV_of_the_conduction_band_bottom_percent": {"La 5d": 37, "Ac 6d": 27, "Se 4p": 11, "La 4f": 8, "Tl 6p": 6, "Ac 5f": 2, "the rest": 9}, "shares_of_the_highest_filled_state_percent": {"Se 4p": 67, "Tl 6s": 21, "Ac 5f": 5, "La 4f": 4, "the rest": 2}, "shares_of_the_lowest_empty_state_percent": {"La 5d": 49, "Ac 6d": 30, "Se 4p": 11, "the rest": 10}}, "ground_state": {"method": "r²SCAN+rVV10", "program": "our DFT code", "energy_above_hull_meV_per_atom": 18, "magnetic_order": "none"}, "notes_on_the_results": {"notes": ["Part of Tl 6p lies far down, among the s bands, which pull its lower mark down to −12.3 eV, and can pull its centre too, which comes out at −3.82 eV, so neither is given as a value.", "Part of La 5d lies far down, among the s bands, which pull its lower mark down to −11.0 eV, and can pull its centre too, which comes out at −3.02 eV, so neither is given as a value.", "Part of Ac 6d lies far down, among the s bands, which pull its lower mark down to −12.2 eV, and can pull its centre too, which comes out at −3.67 eV, so neither is given as a value."]}, "run_times": {"this_property": ["Our DFT code, r²SCAN+rVV10 single point with density of states (8 atoms, 96 k-points, 832-point k-mesh for the density of states): 54 s on 16 vCPUs (Intel Xeon)."]}}